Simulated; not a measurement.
{"formula": "SrZrF6", "space_group": "R-3m", "property": "relaxed structure and formation energy", "method": {"name": "r²SCAN", "program": "dft", "known_error": "On oxides and halides in our tests, it missed measured formation enthalpies by 0.07 eV per atom and volumes by 1% on average. Its competing phases and elements may have used any of our builds. Put on one zero, their energies agreed within 0.13 meV per atom in nine of ten, but about one magnetic run in fifty ended in another state."}, "notes": ["A learned potential took the relaxation's first steps, and DFT finished it. No distortion of lower symmetry was looked for, except any that an order of spins or orbitals brings, so the crystal may be unstable against one.", "The hull is built from a list of measured and predicted phases of these elements, in the same method. Most of those were relaxed by a learned potential and then loosely by DFT, which in a few left the potential's cell as it was.", "In our tests the cohesive energies of 22 transition metals missed by 0.4 eV per atom on average, and a compound carries its elements' errors in proportion.", "The formation energy is relative to fcc Sr (ferromagnetic in r²SCAN, unlike the real metal; the moments lower that metal by about 8 meV per Sr atom), ω-Zr (lower in r²SCAN than its usual form) and F₂ molecules.", "The gap of a halide in r²SCAN is typically 25 to 35% too narrow, by our tests."], "structure": {"cell": {"a": 7.281, "c": 7.406}, "sites": [["Sr", "3a", 0, 0, 0], ["Zr", "3b", 0, 0, 0.5], ["F", "18h", 0.1244, 0.8756, 0.6695]], "relaxed_in": "r²SCAN", "before_relaxation": {"source": "a guess, made by putting other elements into a known structure and scaling its cell", "space_group": "R-3m", "cell": {"a": 7.542, "c": 7.373}, "sites": [["Sr", "3a", 0, 0, 0], ["Zr", "3b", 0, 0, 0.5], ["F", "18h", 0.1166, 0.8834, 0.6563]]}}, "values": {"formation_energy_eV_per_atom": -4.071, "energy_above_hull_meV_per_atom": 93, "cohesive_energy_eV_per_atom": 5.67, "band_gap_eV": 7.09, "gap_is_direct": true, "least_direct_gap_eV": 7.09, "density_g_per_cm3": 4.29, "volume_Å3_per_atom": 14.17, "magnetic_order": "none", "dimensions_of_bonding": 3, "is_polar": false, "nearest_neighbours_Å": {"Zr–F": 2.01, "Sr–F": 2.64}, "neighbours": {"Sr": "12 F (6 at 2.64 and 6 at 2.91 Å)", "Zr": "6 F at 2.01 Å [ZrF₆ octahedron, angles 85 to 95°]", "F": "1 Zr at 2.01 Å and 2 Sr at 2.64 and 2.91 Å"}, "shortest_distances_of_other_pairs_Å": {"Sr–Zr": 3.7}, "lowest_mixture_of_other_formulas": [{"formula": "Sr5Zr3F22", "space_group": "P2_12_12", "share_of_atoms": 0.75, "formation_energy_eV_per_atom": -4.192, "structure_is_from": "the Materials Project"}, {"formula": "ZrF4", "space_group": "P2_1/c", "share_of_atoms": 0.25, "formation_energy_eV_per_atom": -4.045, "structure_is_from": "the Materials Project"}], "energy_above_that_mixture_meV_per_atom": 84}, "notes_on_the_results": {"notes": ["Through its 12 F, Sr shares faces with 2 Zr, edges with 6 Sr, and corners with 6 Zr. Through its 6 F, Zr shares faces with 2 Sr, and corners with 6 Sr.", "The crystal lies 93 meV per atom above another structure of this formula, one from the Materials Project in space group Cmme. That structure has a formation energy of −4.164 eV per atom and 13.8 Å³ per atom, and is listed with 16 atoms in its primitive cell. On its own mesh of k-points, that structure's gap is 7.2 eV in r²SCAN.", "No moments survive from a start with parallel spins.", "The band gap is direct, at Γ."]}, "run_times": {"relaxation_and_ground_state": ["The learned potential PET-MAD, first guess at the structure, which DFT may not use (8 atoms): 15 s on 4 vCPUs (AMD EPYC).", "r²SCAN single point, 2 runs (8 atoms): 7 s (108 k-points, spin-polarised) and 8 s (325 k-points) on 4 vCPUs (AMD EPYC).", "r²SCAN relaxation (8 atoms, 108 k-points, 5 steps): 10 s on 4 vCPUs (AMD EPYC).", "r²SCAN single point with band energies, 2 runs (8 atoms, 108 k-points): 5 s (bands at 3 k-points) and 9 s (bands at 82 k-points) on 4 vCPUs (AMD EPYC).", "Together these used 3.6 vCPU-minutes."]}}